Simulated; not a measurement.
{"formula": "DyBi2O4I", "space_group": "P4/mmm", "property": "point defect", "of": {"defect": "Te on I's site"}, "method": {"name": "r²SCAN supercell at one k-point, searched from several starting structures in PBEsol, corrected for its size, and set against HSE06's band edges", "program": "VASP 6.6.1, with our DFT code for the band edges and the permittivity, and pydefect 0.10.1 for the correction", "known_error": "Twenty-four acceptors' levels were 0.26 eV from measured ones on average, and mostly too deep, and localised holes were up to 0.8 eV too deep; formation energies were 0.5 eV off for Schottky and Frenkel pairs, nearly all in halides, and a like calculation of neutral oxygen vacancies was 0.8 eV off."}, "notes": ["Charges from +3 to −1 were calculated, in a supercell of 64 atoms whose images lie 11.1 Å apart. There, at one mean-value k-point, away from Γ, VASP relaxed 14 defect structures with PBEsol, and then, with r²SCAN, the best at each charge that the defect held. A relaxation stops, often at its first step in the second functional, once it is predicted to gain under 4 meV more in the first or 8 meV in the second, and that gain is counted. One that runs out of steps may have up to 50 meV left. The size correction (after Kumagai and Oba) uses a static permittivity of 18 to 29 by axis.", "The competing phases have Dy only as trivalent, so a real phase with another valence could raise the defect's least cost.", "The remaining notes are on the crystal's structure and ground state.", "Dy is calculated as trivalent, with its 4f electrons held in the core, so their moment and levels are left out. Its PAW file is pslibrary's, regenerated with an added f projector that was set by agreement with VASP.", "The gap in r²SCAN is typically 20 to 30% too narrow, by our tests.", "With spin–orbit coupling a gap in r²SCAN is usually too narrow, so it needn't be nearer the real one than the gap without.", "The ground state's values with spin–orbit coupling are our DFT code's without it, plus the changes that VASP finds in r²SCAN, since our DFT code can't add it with our PAW files that hold 4f electrons in the core."], "caution": "Some of these results are doubtful; see the notes after them.", "values": {"host_band_gap_eV": 2.17, "stable_charges": [1, 0, -1], "transition_levels": [{"charges": "+1/0", "above_valence_band_eV": null, "below_conduction_band_eV": null}, {"charges": "0/-1", "above_valence_band_eV": 1.18, "below_conduction_band_eV": 0.99, "kind": "hole localised at the defect"}], "formation_energy_with_fermi_level_at_valence_band_top_eV": {"+3": 0.27, "+2": 0.24, "+1": 0.01, "0": 0.32, "-1": 1.5}, "formation_energy_with_fermi_level_in_mid_gap_eV": 0.32, "growth_for_these_energies": {"favours_the_defect": "most", "chemical_potentials_from_elements_at_0_K_eV": {"Te": -0.41, "I": -1.7}, "in_equilibrium_with": ["solid Dy₂O₃ from the Materials Project", "solid Bi₂O₃ from the Materials Project", "solid Bi₂O₂Te from the Materials Project", "solid Dy₆TeO₁₂ (structure by analogy)"]}, "unpaired_electrons": {"+1": 0, "0": 1, "-1": 0}, "capture_of_a_carrier": {"charge_before": 0, "captures": "electron", "zero_phonon_line_eV": 0.99, "relaxation_energy_eV": 0.43, "mean_phonon_energy_meV": 25, "huang_rhys_factor": 17.0, "classical_barrier_to_nonradiative_capture_eV": 0.19, "emission_peak_if_radiative_eV": 0.56, "emission_width_at_300_K_eV": 0.36}}, "structure": {"cell": {"a": 3.907, "c": 9.677}, "sites": [["Dy", "1a", 0, 0, 0], ["Bi", "2h", 0.5, 0.5, 0.2543], ["O", "4i", 0, 0.5, 0.1414], ["I", "1b", 0, 0, 0.5]], "relaxed_in": "r²SCAN", "starting_structure": "a measured one from the Crystallography Open Database"}, "ground_state": {"method": "r²SCAN", "program": "our DFT code", "energy_above_hull_meV_per_atom": 0, "magnetic_order_without_4f_moments": "none"}, "notes_on_the_results": {"notes": ["Aligned by the mean electrostatic potential, HSE06's valence-band top lies 0.35 eV below r²SCAN's, and its conduction-band bottom 0.10 eV above r²SCAN's, whose gap is 1.72 eV with the supercell's settings. These values leave out spin–orbit coupling, which narrows the ground state's gap by 0.36 eV. The 4f electrons of Dy are held in the core, so any band edge, level or trapping that they would bring is left out. Unless it is said below, a deep level stays put while those edges move, so its depth changes by that edge's shift.", "The level (+1/0) isn't settled, since if the localised hole comes out too deep, it comes out too near the valence band. The crossing (+1/−1) doesn't depend on that, and lies 0.75 eV above the valence-band top. At the level (0/−1) the hole is localised on a single Te (one with 8 Bi neighbours). Its energy is taken from the orbital that it empties, in the distorted cell with that orbital filled, since r²SCAN would spread it out, and moves with the valence-band top from r²SCAN to HSE06.", "At a charge of −1, it has 8 Bi at 3.57 to 3.61 Å, 4 I at 3.91 to 3.95 Å, 8 O at 3.97 to 4.00 Å and 2 Dy at 4.85 Å, where I had 8 Bi at 3.65 Å, 4 I at 3.91 Å, 8 O at 3.98 Å and 2 Dy at 4.84 Å. At a charge of +1, it has 4 I at 3.18 to 3.93 Å, 8 Bi at 3.64 to 3.70 Å, 8 O at 3.96 to 4.07 Å and 2 Dy at 4.88 Å, where I had 8 Bi at 3.65 Å, 4 I at 3.91 Å, 8 O at 3.98 Å and 2 Dy at 4.84 Å. At a charge of 0 the defect has the localised hole. 52% of its orbital is on one Te, with 21% in all on two I nearby. The Te's 8 bonds to Bi, of 3.57 to 3.61 Å, lengthen by between 0.03 and 0.06 Å. Farther out, two I at 3.91 to 3.95 Å move most, by 0.15 Å inwards.", "At a charge of +3 it or the atoms near it can rearrange, but the best such structure that was found misses being stable by 0.27 eV where it comes nearest: it has 4 I at 3.14 to 3.19 Å, 8 Bi at 3.74 Å, 8 O at 4.06 Å and 2 Dy at 4.91 Å, where I had 8 Bi at 3.65 Å, 4 I at 3.91 Å, 8 O at 3.98 Å and 2 Dy at 4.84 Å, and 4 I atoms have moved 0.7 to 0.8 Å towards the defect's site.", "At a charge of 0 the defect can capture an electron from the conduction-band bottom, which frees 0.99 eV. The atoms then move, by 3.1 amu^½ Å in mass-weighted distance, and give 0.43 eV to phonons, so the emission peaks at 0.56 eV. Of that relaxation, 0.23 eV is the correction for the cell's size, mostly for the ions' polarisation beyond it. The motion and its forces are only those within the cell. By the forces that set off that motion, the phonons' mean energy is 25 meV, and so the Huang–Rhys factor is 17. That makes the band 0.25 eV wide at half its height in the cold, and 0.36 eV at 300 K. The two states' parabolas cross 0.19 eV up, which is the classical barrier to capture without light. Any error in HSE06's gap passes into these energies. Stiff modes rule the phonons' mean energy, so the Huang–Rhys factor is a lower bound. In our tests in GaN, this method's emission peaks were 0.15 to 0.9 eV too low.", "These numbers aren't settled, and are only for information. Counted from the valence-band top, the runs put the level (+1/0) at 0.32 eV.", "I₂ and O₂ are taken as no richer than at 1000 K and 1 bar, and all else is at 0 K. With the Fermi level less than 0.67 eV below the conduction-band bottom its energy is below zero, so it would form until it had pushed the Fermi level back.", "At a charge of +2, where it isn't stable, the last carriers may be the band's own, which only so small a cell holds near the defect. Only the nearest neighbours are listed, so longer bonds may be left out.", "The remaining notes are on the crystal's structure and ground state.", "The ground state's band edges weren't searched for again with spin–orbit coupling, so its gap with that may be too wide."]}, "run_times": {"this_property": ["Our DFT code, r²SCAN single point, 2 runs (8 atoms): 6 s (64 k-points) and 8 s (256 k-points) on 4 vCPUs (AMD EPYC).", "Our DFT code, HSE06 single point with band energies (8 atoms, 64 k-points, bands at 1 k-point): 21 s on 16 vCPUs (AMD EPYC).", "Our DFT code, r²SCAN single point with band energies (8 atoms, 128 k-points, bands at 4 k-points): 7 s on 4 vCPUs (AMD EPYC).", "Our DFT code, r²SCAN DFPT Γ-point phonons, permittivity and Born charges with their ground state (8 atoms, 100 k-points, 400-point k-mesh for the field's response in a reduced basis, 864-point k-mesh for the sum of the electric susceptibility): 1.9 min on 16 vCPUs (AMD EPYC).", "pydefect, finite-size charge corrections, 21 runs: 2 to 4 s each on 4 vCPUs, summing to 53 s.", "Its runs, timed or not, include those on the perfect crystal, and any on an element, but not those behind its hull of competing phases."]}}